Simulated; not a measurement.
{"formula": "Na2TiO3", "space_group": "C2/c", "property": "lattice thermal conductivity", "of": {"temperature_K": 600}, "method": {"name": "the phonons' Boltzmann equation with three-phonon, four-phonon and isotope scattering, and wave-like tunnelling between branches, on forces from r²SCAN", "program": "The DFT code, phono3py 4.13 and FourPhonon 1.3, with our own scripts for the force constants", "known_error": "In our test of r²SCAN near 300 K on 7 crystals with such strongly damped phonons, it was typically a factor of 1.4 from the measured value, and mostly too low."}, "notes": ["The crystal is taken as perfectly ordered, and any mixing of its elements on one kind of site, as in a solid solution, would usually lower the conductivity, and greatly if their masses differ widely.", "The conductivity is a mean over directions, for the perfect lattice as it is at 0 K, whether or not that survives to this temperature.", "The force constants were fitted to the forces in 118 randomly displaced supercells, with Born charges found by perturbation theory with r²SCAN.", "The strongest bonds set the cubic forces' share, which says little of a loosely held atom.", "The carriers' medians are weighted by the heat that each mode carries, and that of the free path needn't be the product of the other two. These medians follow whichever modes still carry the heat, so more scattering can raise them.", "The carriers' speed along a direction is only its part that way, and the figures that name no direction are of the mean.", "Branches are counted from the lowest at each wavevector.", "The phonons' mesh has 810 wavevectors, and a listed mode's share of the heat is that of all its equivalent wavevectors together. The modes nearest Γ also stand for the longer waves that the mesh misses, so their shares, and those of the lowest frequencies, depend on the mesh.", "Tunnelling between branches is in the conductivity, and is left out of the shares of the heat and of the medians.", "An element's sites are numbered in the order in which the structure lists them.", "Wavevectors q are in the reciprocal axes of the conventional cell.", "The remaining notes are on the crystal's structure and ground state.", "In a wide-gap oxide of Ti, V, Nb, Ta, Mo or W, the gap in r²SCAN is typically 0 to 15% below the measured edge of absorption, by our tests."], "caution": "Some of these results are doubtful; see the notes after them.", "values": {"conductivity_W_per_m_K": 3.9, "conductivity_by_axis_W_per_m_K": {"a": 4.7, "b": 2.9, "c": 5.5}, "principal_conductivities_W_per_m_K": [2.9, 2.9, 6.0], "isotopically_pure_conductivity_W_per_m_K": 3.9, "conductivity_in_100_nm_grains_W_per_m_K": 3.3, "conductivity_by_axis_within_one_100_nm_grain_W_per_m_K": {"a": 3.8, "b": 2.4, "c": 4.7}, "frequency_below_which_heat_is_carried_in_100_nm_grains_cm-1": {"50%": 97, "90%": 425}, "percent_of_heat_by_the_lowest_three_branches_in_100_nm_grains": 68, "lattice_thermal_diffusivity_mm2_per_s": 1.3, "isochoric_heat_capacity_MJ_per_m3_K": 2.91, "heat_carriers": {"median_free_path_nm": 10, "median_speed_km_per_s": 3.5, "median_lifetime_ps": 2.6, "percent_of_heat_capacity_that_carries_half_the_heat": 1.2}, "heat_carriers_along_the_best_direction": {"median_speed_km_per_s": 3.1, "median_lifetime_ps": 2.7, "percent_of_heat_capacity_that_carries_half_the_heat": 0.71}, "heat_carriers_along_the_worst_direction": {"median_speed_km_per_s": 2.5, "median_lifetime_ps": 2.6, "percent_of_heat_capacity_that_carries_half_the_heat": 0.58}, "frequency_below_which_heat_is_carried_cm-1": {"50%": 79, "90%": 357}, "percent_of_heat_by_frequency_cm-1": {"0 to 100": 61, "100 to 200": 22, "200 to 300": 5, "300 to 400": 4, "400 to 500": 3, "500 to 600": 2, "over 600": 4}, "percent_of_heat_by_branch": {"1": 30, "2": 22, "3": 21, "4": 3, "5": 2, "6": 1, "7 to 36": 20}, "modes_that_carry_the_most_heat": [{"branch": 3, "at": "q = (0, 0, 1/9)", "equivalent_wavevectors": 2, "frequency_cm-1": 54, "speed_km_per_s": 7.6, "lifetime_ps": 10, "percent_of_heat": 2.3}, {"branch": 2, "at": "q = (0, 1/9, 0)", "equivalent_wavevectors": 2, "frequency_cm-1": 25, "speed_km_per_s": 4.3, "lifetime_ps": 38, "percent_of_heat": 2.1}, {"branch": 1, "at": "q = (1/5, 0, 0)", "equivalent_wavevectors": 2, "frequency_cm-1": 24, "speed_km_per_s": 3.6, "lifetime_ps": 38, "percent_of_heat": 1.9}, {"branch": 1, "at": "q = (1/5, 1/9, 0)", "equivalent_wavevectors": 4, "frequency_cm-1": 27, "speed_km_per_s": 3.4, "lifetime_ps": 26, "percent_of_heat": 1.9}, {"branch": 3, "at": "q = (0, 1/9, 1/9)", "equivalent_wavevectors": 4, "frequency_cm-1": 63, "speed_km_per_s": 7.2, "lifetime_ps": 6.0, "percent_of_heat": 1.9}, {"branch": 1, "at": "q = (1/5, 0, −1/9)", "equivalent_wavevectors": 2, "frequency_cm-1": 34, "speed_km_per_s": 4.2, "lifetime_ps": 23, "percent_of_heat": 1.7}, {"branch": 1, "at": "q = (0, 1/9, 1/9)", "equivalent_wavevectors": 4, "frequency_cm-1": 26, "speed_km_per_s": 3.2, "lifetime_ps": 25, "percent_of_heat": 1.6}, {"branch": 1, "at": "q = (0, 0, 1/9)", "equivalent_wavevectors": 2, "frequency_cm-1": 24, "speed_km_per_s": 3.6, "lifetime_ps": 31, "percent_of_heat": 1.5}], "heat_capacity_weighted_anharmonic_linewidth_percent_of_frequency": 5.0, "cubic_forces_at_classical_thermal_displacements_percent_of_harmonic": 24, "four_phonon_percent_of_heat_carrying_phonons_scattering": 12, "tunnelling_percent_of_conductivity": 17}, "structure": {"cell": {"a": 9.891, "b": 6.445, "c": 5.531, "beta": 115.64}, "sites": [["Na", "8f", 0.1651, 0.0828, 0.0637], ["Ti", "4e", 0, 0.4161, 0.25], ["O", "4e", 0, 0.1415, 0.25], ["O", "8f", 0.1364, 0.4483, 0.065]], "relaxed_in": "r²SCAN", "starting_structure": "a calculated one from the Materials Cloud three-dimensional crystals database, as copied in the data set Massive Atomic Diversity"}, "ground_state": {"method": "r²SCAN", "program": "dft", "energy_above_hull_meV_per_atom": 0, "magnetic_order": "none"}, "notes_on_the_results": {"notes": ["The direction of the lowest principal value lies along b.", "The conductivity would be 13% higher without four-phonon scattering, and 1% lower in the relaxation-time approximation.", "Our own correction for the longest sound waves, which phono3py's mesh samples poorly, gives 10% of the conductivity.", "The grains' walls are taken to scatter every phonon. The conductivity in grains includes 0.65 W/(m K) of tunnelling, which was calculated again with the walls' scattering added to the modes' widths. The values by axis within one grain include tunnelling.", "Tunnelling isn't calculated again for the mean values without four-phonon scattering and with one isotope of each element, but is held at 0.65 W/(m K).", "By the fitted force constants, the lowest optical mode at Γ is 150 cm⁻¹, with 49% of its kinetic energy on Ti, 26% on Na and 25% on O (22% on O1); and the lowest mode of the waves that double the cell, at q = (1/2, 1/2, 1/2), is 64 cm⁻¹, with 43% of its kinetic energy on Na, 38% on O (20% on O2 and 18% on O1) and 18% on Ti. A mode can be low because its atoms are heavy, so these shares needn't show which atom is held most loosely.", "At 600 K its phonons are strongly damped. Heat then also shifts their frequencies, which is left out, and can change the value by a third or more.", "A separate calculation of its harmonic spectrum, by frozen waves, found no imaginary mode at its own wavevectors."]}, "run_times": {"this_property": ["Drawing of randomly displaced supercells: 2 s on 4 vCPUs (AMD EPYC).", "r²SCAN single point, 66 runs: from 11 s (48 atoms, 4 k-points) to 31 s (48 atoms, 2×2×2 k-mesh) on 4 vCPUs, summing to 21 min.", "r²SCAN single point, 56 runs: from 7 s (60 atoms, 6 k-points) to 16 s (60 atoms, 2×2×2 k-mesh) on 16 vCPUs (AMD EPYC), summing to 11 min.", "r²SCAN DFPT permittivity and Born charges with their ground state (12 atoms, 60 k-points, further k-points of its own for the field's response): 12 s on 16 vCPUs (AMD EPYC).", "phono3py and FourPhonon, phonon Boltzmann transport with three-phonon scattering and randomly sampled four-phonon processes, after a fit of force constants to given forces (12 atoms, 810 three-phonon q-points): 8.2 min on 16 vCPUs (Intel Xeon).", "Together these used 6.4 vCPU-hours."]}}